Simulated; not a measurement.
{"material": "Hf0.5Zr0.5O2 with uncompensated vacancies on 1.56% of the O sites, as a (001) film at -2% biaxial strain", "series": ["Hf0.5Zr0.5O2 with n uncompensated anion vacancies, in a cell of 32 formula units, as a (001) film at -2% strain: the number n changes", "Hf0.5Zr0.5O2 with 1 uncompensated anion vacancy, in a cell of 32 formula units, as a (001) film: the strain changes", "Fluorite oxides with 1 uncompensated anion vacancy, in a cell of 32 formula units, as a (001) film at -2% strain: the host changes"], "method": "Plane-wave PAW DFT in our DFT code, with static nuclei, in a neutral periodic cell of 32 formula units, Hf16Zr16O63. Structures were searched with the learned potential PET-MAD, which also proposed the steps, and relaxed on r²SCAN+rVV10's forces at the k-point (¼, ¼, ¼). Values in r²SCAN, PBEsol and LDA are each relaxed again in that functional, on its own lattice, and HSE06's are single points on the r²SCAN+rVV10 structures. Energies, gaps and charges are taken on four k-points that include Γ, after a search for lower electronic states, which also tries spin in the main method, and in the others if the gap is narrow. A gap is between the last filled and the first empty level there, a defect's included. The smooth cutoff is centred at 570 eV, or 510 eV in HSE06. The film is a bulk cell with no surfaces, whose plane is held at this strain from the same composition's stress-free polar phase (positive is tensile). It can stretch and shear out of that plane. The polar phase's long axis is a, its polar and spacer layers alternate along b, and its polar axis is c. Space groups are those of the pure oxides. Each phase was tested for a plateau by relaxing its atoms further, towards 0.001 eV/Å, and then its cell if they moved, and any fall of over 0.5 meV per formula unit was kept. The cations are in one fixed quasi-random arrangement. Coordinations are Hoppe's effective ones, with their weighted bond lengths. Uncompensated vacancies were put in one at a time, and r²SCAN+rVV10 tried each on every distinct site of each stress-free phase. The search for the tetragonal phase leans against forms in which Hf and Zr lose their eighth bond, and of two searches for a sevenfold phase, one that keeps it whole is preferred to one that half collapses. Each rival phase is clamped to the same plane, in the lowest of the orientations that fit it best. The polar phase has the film's named orientation, and is listed again in its own lowest one, which is the fair match for its rivals. Lattices are in the first one's axes. The orientations that are tried follow the pure phase's shape and symmetry, so with dopants or vacancies an untried one can lie lower. The other methods keep the main one's orientations, which needn't be their lowest, as the functionals differ in how far they favour a denser one. A phase that wasn't found may last in an orientation that fits less well. Two cells' levels are lined up by the mean electrostatic potential at their O atoms. There is no vibrational, surface or interface energy.", "known_errors": ["The checks against measurements give mean differences, for r²SCAN+rVV10 unless another method is named. Our marks were set beforehand. A value's is in brackets, and changes between compositions or stresses have to be within 50% of their size, with 80% going the right way.", "The polar phase's lattice constants, against measured ones of HfO2 with Ce, Y or Zr and of ZrO2: 0.6% off on 16 values (mark 1%). This met our marks.", "The HSE06 gap, against a film of Hf0.5Zr0.5O2: 6% too high on 1 value (mark 10%). This met our marks.", "The tetragonal phase's energy over the monoclinic's at 0 K, against the heats of that change in hot HfO2 and ZrO2: 28% too high on 2 values (mark 30%); the change is 98% off. This missed our marks.", "Whether the dopants with which one lab found a high remanent polarisation (Y, La, Sr, Ba, Nd, Sm and Er) favour polar over monoclinic HfO2, at 6.25%, more than those with a low one (Al, Ga, In, Mg, Co and Ni): 42 of 42 pairs go the right way. This met our marks. The order within either group wasn't tested.", "Which way HfO2's phases move with more Y, Sr, Ba, Mg or Ce, against experiment: 5 of 6 go the right way. This met our marks. The wrong one is Mg's.", "Other dopants weren't checked, nor the effects of vacancies or strain.", "VASP's r²SCAN+rVV10 differs by 6% on 23 energies (of 36 meV per formula unit on average).", "In undoped crystals, on 33 energies (of 47 meV per formula unit on average), the differences from the RPA are 6% for r²SCAN+rVV10, 33% for r²SCAN, 13% for PBEsol, 35% for LDA and 50% for HSE06.", "A doped cell's stress-free phases are searched twice, the second time harder. So a lower form may remain.", "Another quasi-random arrangement of the dopants changed 84 energies between phases by 24% on average, and 28 meV per formula unit at most."], "energy_over_the_polar_phase_meV_per_formula_unit": {"monoclinic (P2₁/c)": {"r²SCAN+rVV10": -25.0, "r²SCAN": -40.4, "PBEsol": -40.4, "LDA": -28.1, "HSE06": -46.4, "methods_agree_on_the_sign": "yes"}, "antipolar orthorhombic (Pbca)": {"r²SCAN+rVV10": -46.5, "r²SCAN": -42.0, "PBEsol": -43.0, "LDA": -46.3, "HSE06": -44.0, "methods_agree_on_the_sign": "yes"}, "tetragonal (P4₂/nmc)": {"r²SCAN+rVV10": 42.6, "r²SCAN": 45.4, "PBEsol": 39.5, "LDA": 26.7, "HSE06": 39.6, "methods_agree_on_the_sign": "yes"}, "best-oriented polar": {"r²SCAN+rVV10": -22.1, "r²SCAN": -21.4, "PBEsol": -21.3, "LDA": -22.6, "HSE06": -25.6, "methods_agree_on_the_sign": "yes"}}, "lowest_of_these": {"r²SCAN+rVV10": "antipolar", "r²SCAN": "antipolar or monoclinic (within 2 meV)", "PBEsol": "antipolar", "LDA": "antipolar", "HSE06": "monoclinic"}, "changes": {"from": "Hf0.5Zr0.5O2 with uncompensated vacancies on 1.56% of the O sites, as a (001) film at 0% biaxial strain", "the monoclinic (P2₁/c) phase's energy over that of the polar phase in the film's named orientation, in meV per formula unit": {"r²SCAN+rVV10": 3.9, "r²SCAN": 2.5, "PBEsol": 4.7, "LDA": 5.9, "HSE06": 3.9, "methods_agree_on_the_sign": "yes"}, "the antipolar orthorhombic (Pbca) phase's energy over that of the polar phase in the film's named orientation, in meV per formula unit": {"r²SCAN+rVV10": -28.7, "r²SCAN": -28.1, "PBEsol": -27.6, "LDA": -28.8, "HSE06": -32.9, "methods_agree_on_the_sign": "yes"}, "the tetragonal (P4₂/nmc) phase's energy over that of the polar phase in the film's named orientation, in meV per formula unit": {"r²SCAN+rVV10": -14.0, "r²SCAN": -12.1, "PBEsol": -15.5, "LDA": -21.5, "HSE06": -16.3, "methods_agree_on_the_sign": "yes"}, "the best-oriented polar phase's energy over that of the polar phase in the film's named orientation, in meV per formula unit": {"r²SCAN+rVV10": -22.1, "r²SCAN": -21.4, "PBEsol": -21.3, "LDA": -22.6, "HSE06": -25.6, "methods_agree_on_the_sign": "yes"}, "the polar phase's gap, in eV": {"r²SCAN+rVV10": 0.06, "r²SCAN": 0.06, "PBEsol": 0.05, "LDA": 0.04, "HSE06": 0.08, "methods_agree_on_the_sign": "yes"}, "the polar phase's last filled and first empty levels, in eV": {"HSE06": [-0.03, 0.05]}}, "phases": {"polar orthorhombic (Pca2₁)": {"search": "PET-MAD relaxed 1 start, of which 1 kept this phase, and r²SCAN+rVV10 refined 2.", "r²SCAN+rVV10": {"a_b_c_A": [5.144, 4.939, 5.124], "angles_deg": [89.9, 90.1, 90.0], "volume_per_cation_site_A3": 32.55, "by_element": {"Hf": {"coordination": 6.8, "bond_A": 2.117, "bader_charge_e": 2.72}, "Zr": {"coordination": 6.5, "bond_A": 2.126, "bader_charge_e": 2.61}, "O": {"coordination": 3.4, "bond_A": 2.119, "bader_charge_e": -1.35}}, "mean_anion_shifts_from_fluorite_A": {"tetragonal_along_a": 0.348, "polar_along_c": 0.309, "antipolar_along_c": 0.306}, "mean_stress_in_the_plane_GPa": -10.1, "rms_shift_from_the_pure_phase_A": 0.06}, "r²SCAN": {"a_b_c_A": [5.158, 4.951, 5.138], "angles_deg": [89.9, 90.0, 90.0]}, "PBEsol": {"a_b_c_A": [5.136, 4.934, 5.119]}, "LDA": {"a_b_c_A": [5.093, 4.897, 5.079], "angles_deg": [89.9, 90.1, 90.0]}, "gap_eV": {"r²SCAN+rVV10": 1.84, "r²SCAN": 1.82, "PBEsol": 1.48, "LDA": 1.44, "HSE06": 2.49}, "lowest_sites_found": [{"what": "anion vacancy", "bonded_sites": ["Zr", "Zr", "Zr", "Zr"]}]}, "monoclinic (P2₁/c)": {"search": "PET-MAD relaxed 4 starts, of which 4 kept this phase, and r²SCAN+rVV10 refined 5.", "r²SCAN+rVV10": {"a_b_c_A": [5.144, 4.939, 5.333], "angles_deg": [82.1, 90.0, 90.0], "volume_per_cation_site_A3": 33.55, "by_element": {"Hf": {"coordination": 6.7, "bond_A": 2.11, "bader_charge_e": 2.71}, "Zr": {"coordination": 6.4, "bond_A": 2.118, "bader_charge_e": 2.6}, "O": {"coordination": 3.4, "bond_A": 2.114, "bader_charge_e": -1.35}}, "mean_stress_in_the_plane_GPa": -9.8}, "r²SCAN": {"a_b_c_A": [5.158, 4.951, 5.371], "angles_deg": [81.9, 90.0, 90.0]}, "PBEsol": {"a_b_c_A": [5.136, 4.934, 5.347], "angles_deg": [81.7, 90.0, 90.0]}, "LDA": {"a_b_c_A": [5.093, 4.897, 5.293], "angles_deg": [81.7, 90.0, 90.0]}, "gap_eV": {"r²SCAN+rVV10": 1.74, "r²SCAN": 1.69, "PBEsol": 1.28, "LDA": 1.22, "HSE06": 2.4}, "last_filled_and_first_empty_levels'_shifts_from_the_polar_phase_eV": {"HSE06": [-0.01, -0.1]}, "lowest_sites_found": [{"what": "anion vacancy", "bonded_sites": ["Zr", "Zr", "Zr", "Zr"]}]}, "antipolar orthorhombic (Pbca)": {"search": "PET-MAD relaxed 3 starts, of which 3 kept this phase, and r²SCAN+rVV10 refined 2.", "r²SCAN+rVV10": {"a_b_c_A": [5.144, 4.939, 5.242], "volume_per_cation_site_A3": 33.3, "by_element": {"Hf": {"coordination": 6.8, "bond_A": 2.137, "bader_charge_e": 2.73}, "Zr": {"coordination": 6.6, "bond_A": 2.146, "bader_charge_e": 2.61}, "O": {"coordination": 3.4, "bond_A": 2.139, "bader_charge_e": -1.36}}, "mean_stress_in_the_plane_GPa": 0.9}, "r²SCAN": {"a_b_c_A": [5.158, 4.951, 5.253]}, "PBEsol": {"a_b_c_A": [5.136, 4.934, 5.235]}, "LDA": {"a_b_c_A": [5.093, 4.897, 5.195]}, "gap_eV": {"r²SCAN+rVV10": 1.77, "r²SCAN": 1.75, "PBEsol": 1.39, "LDA": 1.34, "HSE06": 2.41}, "last_filled_and_first_empty_levels'_shifts_from_the_polar_phase_eV": {"HSE06": [-0.01, -0.09]}, "lowest_sites_found": [{"what": "anion vacancy", "bonded_sites": ["Zr", "Zr", "Zr", "Zr"]}]}, "tetragonal (P4₂/nmc)": {"search": "PET-MAD relaxed 2 starts, of which 2 kept this phase, and r²SCAN+rVV10 refined 3.", "r²SCAN+rVV10": {"a_b_c_A": [5.144, 4.939, 5.201], "volume_per_cation_site_A3": 33.04, "by_element": {"Hf": {"coordination": 6.5, "bond_A": 2.133, "bader_charge_e": 2.73}, "Zr": {"coordination": 6.5, "bond_A": 2.148, "bader_charge_e": 2.62}, "O": {"coordination": 3.3, "bond_A": 2.14, "bader_charge_e": -1.36}}, "mean_stress_in_the_plane_GPa": -2.4, "rms_shift_from_the_pure_phase_A": 0.04, "share_of_Hf_and_Zr_with_eight_bonds_of_those_that_vacancies_allow": 1}, "r²SCAN": {"a_b_c_A": [5.158, 4.951, 5.226], "angles_deg": [90.1, 90.0, 90.0]}, "PBEsol": {"a_b_c_A": [5.136, 4.934, 5.185]}, "LDA": {"a_b_c_A": [5.093, 4.897, 5.12]}, "gap_eV": {"r²SCAN+rVV10": 1.63, "r²SCAN": 1.65, "PBEsol": 1.3, "LDA": 1.22, "HSE06": 2.28}, "last_filled_and_first_empty_levels'_shifts_from_the_polar_phase_eV": {"HSE06": [0.27, 0.06]}, "lowest_sites_found": [{"what": "anion vacancy", "bonded_sites": ["Zr", "Zr", "Zr", "Zr"]}]}, "best-oriented polar": {"search": "PET-MAD relaxed 2 starts, of which 2 kept this phase, and r²SCAN+rVV10 refined 3.", "r²SCAN+rVV10": {"a_b_c_A": [5.144, 4.939, 5.265], "volume_per_cation_site_A3": 33.44, "by_element": {"Hf": {"coordination": 6.8, "bond_A": 2.132, "bader_charge_e": 2.73}, "Zr": {"coordination": 6.5, "bond_A": 2.142, "bader_charge_e": 2.61}, "O": {"coordination": 3.4, "bond_A": 2.135, "bader_charge_e": -1.36}}, "mean_stress_in_the_plane_GPa": -0.2}, "r²SCAN": {"a_b_c_A": [5.158, 4.951, 5.28]}, "PBEsol": {"a_b_c_A": [5.136, 4.934, 5.256]}, "LDA": {"a_b_c_A": [5.093, 4.897, 5.211]}, "gap_eV": {"r²SCAN+rVV10": 1.75, "r²SCAN": 1.73, "PBEsol": 1.4, "LDA": 1.36, "HSE06": 2.39}, "last_filled_and_first_empty_levels'_shifts_from_the_polar_phase_eV": {"HSE06": [0.02, -0.08]}}, "non-polar orthorhombic (Pbcn)": {"not_found": "It wasn't found without stress, so it wasn't tried as a film."}}, "r²SCAN+rVV10_structure_of_the_polar_phase": {"cell_A": [[10.289, 0.0, 0.0], [0.0, 9.878, 0.0], [-0.009, 0.018, 10.248]], "fractional_positions": {"Hf": "0.0163 0.0097 0.0001; 0.0164 0.0103 0.4997; 0.9826 0.2390 0.7491; 0.0165 0.5096 0.5012; 0.9831 0.7401 0.2496; 0.2667 0.2414 0.5001; 0.2669 0.7400 0.5003; 0.4835 0.2407 0.2503; 0.4837 0.2401 0.7497; 0.5165 0.5099 0.0008; 0.5165 0.5099 0.5002; 0.4836 0.7395 0.2504; 0.7336 0.0096 0.7499; 0.7668 0.2394 0.9993; 0.7661 0.2402 0.5003; 0.7665 0.7403 0.0009", "Zr": "0.9839 0.2411 0.2499; 0.0137 0.5100 0.9972; 0.9863 0.7402 0.7526; 0.2338 0.0092 0.2509; 0.2332 0.0102 0.7476; 0.2662 0.2418 0.9990; 0.2334 0.5099 0.2495; 0.2329 0.5081 0.7506; 0.2659 0.7409 0.0004; 0.5167 0.0099 0.0000; 0.5159 0.0099 0.4993; 0.4838 0.7407 0.7496; 0.7341 0.0096 0.2499; 0.7338 0.5091 0.2502; 0.7338 0.5086 0.7502; 0.7674 0.7410 0.5008", "O": "0.1304 0.1462 0.1241; 0.1197 0.1481 0.3760; 0.1292 0.1488 0.6240; 0.1188 0.1476 0.8748; 0.0639 0.4140 0.1868; 0.1855 0.4144 0.4368; 0.0624 0.4116 0.6831; 0.1853 0.4176 0.9357; 0.1284 0.6481 0.1212; 0.1193 0.6491 0.3764; 0.1315 0.6492 0.6307; 0.0639 0.9125 0.1830; 0.1858 0.9136 0.4365; 0.0624 0.9145 0.6823; 0.1823 0.9090 0.9280; 0.3810 0.1039 0.1252; 0.3693 0.1049 0.3750; 0.3809 0.1040 0.6244; 0.3694 0.1035 0.8746; 0.3140 0.3370 0.1843; 0.4351 0.3385 0.4330; 0.3130 0.3339 0.6842; 0.4352 0.3396 0.9311; 0.3815 0.6025 0.1254; 0.3697 0.6034 0.3755; 0.3807 0.6025 0.6241; 0.3649 0.6054 0.8754; 0.3135 0.8357 0.1863; 0.4352 0.8368 0.4331; 0.3145 0.8379 0.6810; 0.4362 0.8382 0.9337; 0.6305 0.1490 0.1253; 0.6196 0.1494 0.3752; 0.6306 0.1482 0.6255; 0.6205 0.1483 0.8746; 0.5630 0.4133 0.1830; 0.6851 0.4131 0.4354; 0.5627 0.4129 0.6836; 0.6855 0.4129 0.9362; 0.6298 0.6486 0.1253; 0.6188 0.6477 0.3756; 0.6306 0.6466 0.6253; 0.6184 0.6466 0.8767; 0.5633 0.9132 0.1858; 0.6863 0.9142 0.4356; 0.5642 0.9142 0.6851; 0.6876 0.9130 0.9342; 0.8806 0.1024 0.1237; 0.8694 0.1040 0.3759; 0.8796 0.1017 0.6247; 0.8701 0.0998 0.8747; 0.8136 0.3366 0.1818; 0.9344 0.3388 0.4350; 0.8130 0.3353 0.6839; 0.9350 0.3346 0.9309; 0.8795 0.6038 0.1262; 0.8707 0.6030 0.3759; 0.8821 0.6025 0.6258; 0.8694 0.6040 0.8757; 0.8136 0.8363 0.1841; 0.9358 0.8390 0.4314; 0.8136 0.8360 0.6873; 0.9392 0.8333 0.9392"}}, "run_times": ["one phase's search with PET-MAD, and its r²SCAN+rVV10 relaxations in our DFT code, 5 runs (96 atoms): 59 to 85 s each on 4 vCPUs (AMD EPYC).", "r²SCAN+rVV10 single points in our DFT code with a vacancy on each distinct site, and relaxations with steps from PET-MAD, 4 runs (95 atoms): 2,532 to 3,809 s each on 4 vCPUs (AMD EPYC).", "tighter r²SCAN+rVV10 relaxations of the phases in our DFT code, 6 runs (95 atoms): 46 to 92 s each on 8 vCPUs (AMD EPYC, Intel Xeon).", "one phase's r²SCAN+rVV10 relaxations in our DFT code as a clamped film, with starts and steps from PET-MAD, 5 runs (95 atoms): 211 to 1,726 s each on 8 vCPUs (AMD EPYC, Intel Xeon).", "r²SCAN+rVV10 single points in our DFT code with a vacancy on each distinct site, and relaxations with steps from PET-MAD (95 atoms): 2,154 s on 8 vCPUs (AMD EPYC).", "r²SCAN+rVV10 single points in our DFT code, with a search for lower electronic states and Bader charges (95 atoms): 7,314 s on 8 vCPUs (Intel Xeon).", "the phases, bands and saddle relaxed again in r²SCAN, in our DFT code, with steps from PET-MAD (95 atoms): 4,037 s on 8 vCPUs (Intel Xeon).", "tighter r²SCAN relaxations of the phases in our DFT code (95 atoms): 1,074 s on 8 vCPUs (Intel Xeon).", "r²SCAN single points in our DFT code, with a search for lower electronic states (95 atoms): 886 s on 8 vCPUs (AMD EPYC).", "the phases, bands and saddle relaxed again in PBEsol, in our DFT code, with steps from PET-MAD (95 atoms): 1,918 s on 8 vCPUs (AMD EPYC).", "tighter PBEsol relaxations of the phases in our DFT code (95 atoms): 267 s on 8 vCPUs (AMD EPYC).", "PBEsol single points in our DFT code, with a search for lower electronic states (95 atoms): 429 s on 8 vCPUs (Intel Xeon).", "the phases, bands and saddle relaxed again in LDA, in our DFT code, with steps from PET-MAD (95 atoms): 1,842 s on 8 vCPUs (AMD EPYC).", "tighter LDA relaxations of the phases in our DFT code (95 atoms): 293 s on 8 vCPUs (Intel Xeon).", "LDA single points in our DFT code, with a search for lower electronic states (95 atoms): 646 s on 8 vCPUs (Intel Xeon).", "HSE06 single points in our DFT code, with a search for lower electronic states (95 atoms): 72 s on one H100."]}